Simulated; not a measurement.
{"material": "amorphous Si₆₅Al₃₀B₅ oxynitride with 56% N", "family": "silicate glasses and oxynitrides", "design": {"base": "Si", "second": "B", "second_percent": 5, "third": "Al", "third_percent": 30, "fourth": null, "fourth_percent": 0, "nitrogen": 56}, "nominal_atomic_percent": {"Al": 12.37, "B": 2.06, "N": 32.91, "O": 25.86, "Si": 26.8}, "method": "One cell of this glass, which learned potentials quenched from the melt and DFT then relaxed. One cell's values scatter about the glass's. Springs kept the hot anions from pairing. So fast a quench leaves more disorder than a real glass has, and the composition may really crystallise or unmix. VASP then calculated the cells in r²SCAN+rVV10 at one k-point, without spin. A cell counts as relaxed if no force is over 0.15 eV/Å. A learned potential proposes how the ions follow a strain or a field, and directions in which it slides are pinned. That can leave one cell's modulus a fifth too high. The moduli are Voigt's averages, an upper bound. Neighbours are counted within 1.32 times the cation's usual distance to its three nearest anions, and their means are over the cations. The mean bond length averages each kind of bond's median. The formation energy is from the elements' crystals and molecules, whose runs had their own cutoff and k-meshes, with no correction. The electrons' responses are plain r²SCAN's. The spectrum is of independent electrons on a finer mesh, with the empty bands raised by HSE06's shift. Tauc's line is fitted where α is 30,000 to 200,000 per cm, and no gap is given where it ends well below the cells' lowest transitions. The index is at 633 nm, from ε∞ in a finite field, with that spectrum's dispersion.", "check_against_measurements": {"summary": "Against measurements on dense films and bulk glasses of oxides and oxynitrides, this method's mean error, and its root-mean-square error in a change, were: density 1% low and 5% (45 cases); Young's modulus 18% low and 21% (29 cases); index 1% high and 3% (34 cases); dielectric constant κ 3% low and 37% (76 cases); Tauc gap 13% low and 23% (31 cases, and 1 with no value). Over amorphous materials of all sorts, they were 1% high and 2% for 50 bond lengths, and 1% high and 13% for 53 coordination numbers. No formation energy or thermal conductivity was compared.", "properties": {"density": {"bar": "met", "least_change_taken_as_resolved": "12%"}, "Young's modulus": {"bar": "missed, with an error in a change of 21% (23% among films), against a bar of 11% and 64% for predicting no change", "least_change_taken_as_resolved": "26%"}, "refractive index": {"bar": "missed, with an error in a change of 4.1% among films, against a bar of 3.5% and 19% for predicting no change", "least_change_taken_as_resolved": "7%"}, "dielectric constant κ": {"bar": "missed, with an error in a change of 37% (45% among films), against a bar of 15% and 90% for predicting no change", "least_change_taken_as_resolved": "45%"}, "Tauc gap": {"bar": "missed, with an error in a change of 23%, against a bar of 9% and 39% for predicting no change", "least_change_taken_as_resolved": "26%"}, "mean bond length": {"bar": "missed, with an error in a change of 2.7% among films, against a bar of 2% and 22% for predicting no change", "least_change_taken_as_resolved": "4%"}, "mean coordination number": {"bar": "missed, with an error in a change of 13% (15% among films), against a bar of 10% and 69% for predicting no change", "least_change_taken_as_resolved": "17%"}}}, "atoms_in_the_cell": {"Al": 12, "B": 2, "N": 32, "O": 25, "Si": 26}, "density_g_per_cm3": 2.873, "youngs_modulus_gpa": 180.452, "mean_coordination": 4.05, "mean_bond_length_angstrom": 1.747, "formation_energy_ev_per_atom": -1.897, "static_dielectric_constant": 7.288, "refractive_index": 1.828, "tauc_gap_ev": 4.868, "bulk_modulus_gpa": 122.178, "shear_modulus_gpa": 71.96, "electronic_dielectric_constant": 3.269, "hse06_gap_between_levels_at_gamma_ev": 4.487, "failures": [], "structure_from_the_learned_potential": {"cubic_cell_side_angstrom": 10.373, "positions_angstrom": {"Al": [[2.724, 4.965, 4.466], [8.017, 8.237, 5.345], [0.397, 4.222, 5.85], [4.722, 4.816, 8.935], [2.399, 9.703, 10.015], [10.04, 9.905, 6.477], [6.936, 5.316, 4.287], [3.515, 8.063, 4.378], [0.578, 8.262, 2.16], [7.08, 9.129, 0.41], [9.23, 2.976, 3.268], [5.122, 3.364, 0.923]], "B": [[1.495, 7.108, 10.318], [4.677, 6.384, 3.421]], "N": [[3.59, 2.378, 0.784], [9.739, 5.795, 10.214], [2.927, 9.054, 8.369], [1.668, 6.146, 1.055], [7.41, 5.82, 0.549], [0.753, 5.708, 4.558], [1.305, 3.898, 9.933], [9.615, 6.954, 2.452], [1.045, 8.463, 0.279], [4.004, 6.267, 4.685], [6.891, 0.033, 1.776], [9.789, 8.347, 5.358], [3.773, 7.106, 2.374], [1.739, 6.706, 8.997], [0.149, 9.016, 8.13], [4.594, 5.231, 0.551], [5.703, 7.972, 0.808], [5.954, 6.016, 2.919], [7.024, 2.478, 7.211], [8.693, 8.272, 0.237], [6.513, 2.79, 2.143], [1.021, 0.424, 5.334], [2.172, 3.299, 5.681], [0.174, 10.038, 2.505], [5.758, 5.003, 7.4], [3.16, 4.501, 8.096], [1.7, 8.366, 3.816], [3.484, 9.867, 1.118], [5.603, 7.872, 7.583], [6.074, 3.768, 4.85], [2.416, 1.078, 3.332], [1.502, 1.123, 0.524]], "O": [[2.477, 2.017, 8.421], [4.806, 9.143, 3.245], [2.972, 4.53, 2.759], [10.372, 4.319, 2.118], [9.114, 1.878, 1.773], [5.251, 10.306, 7.481], [7.435, 1.752, 10.102], [7.839, 6.426, 8.197], [7.069, 9.785, 9.214], [1.731, 7.424, 6.414], [4.496, 2.612, 6.744], [7.765, 9.243, 6.746], [8.599, 4.718, 3.677], [3.773, 9.035, 5.749], [8.258, 3.898, 9.055], [7.203, 6.57, 5.613], [9.242, 1.069, 6.725], [8.047, 2.115, 4.401], [9.145, 3.698, 6.084], [5.671, 3.358, 9.526], [0.348, 2.852, 4.137], [0.58, 4.92, 7.413], [5.762, 1.004, 4.095], [9.611, 0.196, 10.24], [7.224, 9.004, 4.051]], "Si": [[9.989, 5.539, 3.249], [6.558, 9.362, 7.797], [6.252, 10.004, 3.333], [0.528, 4.893, 0.652], [3.198, 5.68, 1.627], [6.51, 6.487, 7.19], [1.299, 10.096, 3.809], [1.587, 8.069, 7.91], [3.04, 3.052, 7.227], [8.259, 5.449, 9.421], [7.113, 2.773, 8.9], [8.417, 2.292, 6.206], [7.415, 1.556, 1.32], [4.417, 8.582, 1.704], [5.928, 6.315, 1.199], [9.92, 9.031, 9.724], [2.242, 2.462, 10.016], [8.82, 6.786, 0.947], [10.315, 0.718, 1.22], [6.434, 2.454, 3.854], [2.915, 1.049, 1.679], [4.246, 9.029, 7.266], [1.601, 1.912, 4.689], [1.649, 5.043, 8.567], [0.777, 7.472, 5.086], [5.815, 3.531, 6.521]]}}, "structure_relaxed_by_dft": {"cubic_cell_side_angstrom": 10.36, "positions_angstrom": {"Al": [[2.722, 4.956, 4.482], [8.011, 8.225, 5.338], [0.38, 4.209, 5.837], [4.722, 4.816, 8.929], [2.394, 9.692, 10.005], [10.003, 9.887, 6.481], [6.946, 5.31, 4.286], [3.507, 8.048, 4.334], [0.549, 8.264, 2.169], [7.066, 9.121, 0.399], [9.232, 2.985, 3.253], [5.114, 3.364, 0.923]], "B": [[1.495, 7.089, 10.312], [4.696, 6.36, 3.436]], "N": [[3.582, 2.381, 0.78], [9.726, 5.773, 10.208], [2.916, 9.052, 8.35], [1.663, 6.117, 1.054], [7.394, 5.792, 0.537], [0.761, 5.703, 4.554], [1.286, 3.876, 9.905], [9.596, 6.939, 2.447], [1.042, 8.445, 0.299], [4.007, 6.253, 4.682], [6.885, 0.037, 1.773], [9.78, 8.334, 5.353], [3.762, 7.112, 2.389], [1.742, 6.697, 8.99], [0.142, 8.989, 8.125], [4.581, 5.234, 0.555], [5.699, 7.959, 0.808], [5.967, 6.011, 2.918], [7.006, 2.458, 7.195], [8.673, 8.257, 0.239], [6.504, 2.798, 2.14], [1.021, 0.422, 5.345], [2.172, 3.301, 5.681], [0.16, 10.04, 2.509], [5.75, 5.001, 7.391], [3.16, 4.489, 8.097], [1.685, 8.357, 3.801], [3.487, 9.863, 1.11], [5.606, 7.877, 7.559], [6.077, 3.769, 4.843], [2.396, 1.089, 3.328], [1.496, 1.113, 0.52]], "O": [[2.468, 2.001, 8.399], [4.801, 9.143, 3.237], [2.972, 4.525, 2.775], [0.005, 4.296, 2.127], [9.101, 1.889, 1.769], [5.242, 10.304, 7.436], [7.439, 1.75, 10.09], [7.841, 6.417, 8.181], [7.043, 9.787, 9.194], [1.724, 7.405, 6.408], [4.492, 2.613, 6.731], [7.78, 9.255, 6.731], [8.592, 4.715, 3.67], [3.755, 9.005, 5.722], [8.262, 3.879, 9.019], [7.207, 6.562, 5.604], [9.244, 1.085, 6.73], [8.052, 2.111, 4.392], [9.107, 3.715, 6.083], [5.679, 3.366, 9.519], [0.334, 2.858, 4.172], [0.582, 4.912, 7.393], [5.765, 1.004, 4.1], [9.591, 0.192, 10.227], [7.214, 8.988, 4.047]], "Si": [[9.988, 5.535, 3.249], [6.551, 9.366, 7.766], [6.248, 9.994, 3.326], [0.528, 4.868, 0.651], [3.19, 5.68, 1.64], [6.508, 6.48, 7.181], [1.284, 10.089, 3.816], [1.582, 8.051, 7.9], [3.038, 3.046, 7.22], [8.26, 5.425, 9.398], [7.107, 2.759, 8.879], [8.403, 2.294, 6.2], [7.402, 1.563, 1.318], [4.411, 8.575, 1.699], [5.924, 6.303, 1.198], [9.905, 9.01, 9.718], [2.238, 2.454, 9.993], [8.798, 6.767, 0.942], [10.292, 0.718, 1.214], [6.438, 2.454, 3.852], [2.909, 1.053, 1.677], [4.231, 9.022, 7.238], [1.599, 1.912, 4.699], [1.645, 5.037, 8.552], [0.78, 7.464, 5.079], [5.811, 3.529, 6.511]]}}, "run_times": ["melt and quench on the learned potential PET-MAD-S 1.6 (with VASP's single points, to correct its pressure), 6 runs (97 atoms): 6,031 to 6,900 s each on 4 vCPUs (AMD EPYC).", "r²SCAN+rVV10 relaxation in VASP, 6 runs (97 atoms): 183 to 327 s each on 16 vCPUs (AMD EPYC, Intel Xeon).", "r²SCAN response to a field in VASP, 4 runs (97 atoms): 406 to 1,030 s each on 16 vCPUs (AMD EPYC, Intel Xeon).", "r²SCAN+rVV10 force constants in VASP, 4 runs (97 atoms): 385 to 443 s each on 16 vCPUs (AMD EPYC, Intel Xeon).", "r²SCAN+rVV10 elastic constants in VASP, 6 runs (97 atoms): 520 to 771 s each on 16 vCPUs (AMD EPYC, Intel Xeon).", "HSE06 levels in VASP, 4 runs (97 atoms): 90 to 120 s each on 16 vCPUs (AMD EPYC, Intel Xeon).", "r²SCAN optical spectrum in VASP, 4 runs (97 atoms): 283 to 428 s each on 16 vCPUs (AMD EPYC, Intel Xeon)."]}